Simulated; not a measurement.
{"material": "amorphous SiO₂/largely crystalline HfO₂ with an oxide layer of 50% Ga and 50% Po", "family": "dipole layers between amorphous silica and largely crystalline hafnia", "design": {"dopant": "Ga", "codopant": "Po", "share": 50}, "added_cations_1e14_per_cm2": {"Ga": 3.63, "Po": 3.63}, "method": "Learned potentials made this structure. NEP89 quenched the two films, and PET-MAD relaxed them, and then, with every mass set to 25 u, melted the middle of the stack at 5000 K, held it at 3200 K for 4.5 ps, cooled it to 1400 K in 9 ps and then to 100 K, and relaxed it. r²SCAN at 500 eV (PAW, Γ point, dipole correction) then relaxed it for up to 12 steps, towards 0.12 eV/Å. Atoms tagged 0 stayed where the potentials put them, and those tagged 2 moved as one body. The undoped stacks' and crystalline oxides' values were calculated beforehand in the DFT code, with the same PAW files. A threshold shift is the vacuum step of a blank, which is the same stack with a layer of HfO₂, less this stack's.", "check_against_measurements": "This method missed its check: for six elements, differences between mean shifts were 0.32 V off, where 0.25 was allowed and predicting no change gives 0.44. That supports a large change's direction, and not its size. The other quantities are unchecked. No measured shift was compared for Ga. No measured shift was compared for Po.", "limits": "There is no silicon channel, gate metal or fixed charge, and the layer was put at the interface by hand. The potentials have no explicit long-range electrostatics. PET-MAD's energies favour large dipoles more than r²SCAN's do, so it probably exaggerates differences between layers. The slab's free faces can set its gap. The melt's height is fixed by an assumed volume for each oxide, which the added thickness mostly repeats.", "note": "This is one small glass. Its step scatters from glass to glass by 0.6 to 1.2 V, depending on the layer, so only the mean of many is a prediction. A state's shares are as the DFT code divides it among the atoms, and another division would give other shares.", "zero_of_the_shifts": "The blank only adds HfO₂ to HfO₂, which should shift nothing, yet its vacuum step lies 0.26 ± 0.05 V from that of the stack with no layer, for an unknown cause. So the zero of these shifts is unsure by about that much, and those from the blank were mostly more negative than the measured ones.", "threshold_shift_of_all_cells_V": {"mean": -0.516, "standard_error": 0.066, "cells": 127, "mean_from_the_stack_with_no_layer": -0.252}, "r2SCAN": {"vacuum_step_hafnia_less_silica_eV": -0.184, "slab_gap_eV": 2.218, "highest_filled_state_shares": {"Si": 0.0, "O": 0.95, "Hf": 0.04, "Ga": 0.01, "Po": 0.0}, "lowest_empty_state_shares": {"Si": 0.01, "O": 0.46, "Hf": 0.01, "Ga": 0.01, "Po": 0.5}, "threshold_shift_V": -1.51, "largest_force_left_eV_per_angstrom": 0.104, "dopants": {"Ga": {"effective_coordination_number": 4.07, "oxygen_bond_angstrom": 1.883, "share_of_its_oxygens_on_Si": 0.38, "share_of_its_oxygens_on_Hf": 0.56}, "Po": {"effective_coordination_number": 3.68, "oxygen_bond_angstrom": 2.085, "share_of_its_oxygens_on_Si": 0.31, "share_of_its_oxygens_on_Hf": 0.38}}, "Si_O_Si_bridges": 40, "oxygens_on_one_Si": 16, "O_O_bonds": 0}, "structure_from_the_learned_potentials": {"cell_angstrom": [10.5, 10.5, 29.0], "elements": "Si O O O O O Si O O O O O Si Si O Si O O O Si O O O Si O Si Si Si O O Si Si O Si Si Si O O O Si Si O Si O O Si O O O O O Si O Si O O O O Si O Si O Si O O O O O O O O O O O O O O O Hf Hf O O O O O Hf Hf Hf Hf O O O O O O O Hf O Hf Hf O Hf O Hf Hf O O O O O Hf O O O O O O Hf O O O Hf O O Hf Hf O Hf O O Hf O Hf Hf O Hf O O O O O O Hf Hf O Ga O Ga O Ga O O O O Po Po O O O O O Ga Po Po O O", "tags": "1101111100111111100001001000011101100010000010000010101010100010111001111112221212212121112122112122222122211121121221121211111222122122111222111111111111111111111111", "positions_angstrom": [[9.763, 2.806, 11.564], [2.214, 7.245, 12.718], [5.498, 1.942, 7.848], [5.68, 8.118, 11.98], [8.414, 2.076, 12.206], [3.679, 7.8, 10.1], [2.575, 6.75, 9.504], [1.38, 9.841, 16.783], [8.62, 5.064, 6.748], [3.021, 6.167, 8.054], [8.685, 7.84, 13.704], [9.345, 4.348, 11.228], [4.965, 8.653, 10.639], [6.87, 2.721, 12.255], [4.602, 5.837, 12.249], [5.797, 10.366, 15.937], [7.294, 6.093, 11.841], [2.45, 4.68, 5.845], [6.457, 4.384, 8.077], [3.416, 8.642, 6.309], [3.221, 0.674, 7.488], [8.119, 5.725, 9.378], [1.993, 8.897, 7.105], [6.089, 3.212, 7.026], [3.858, 6.447, 14.942], [8.752, 9.887, 7.37], [2.376, 6.126, 6.539], [6.188, 8.374, 7.86], [5.011, 3.895, 6.022], [3.861, 1.78, 9.968], [2.98, 5.898, 12.225], [4.308, 1.175, 11.406], [9.232, 0.253, 6.07], [7.898, 4.998, 10.818], [3.094, 5.063, 14.965], [0.744, 7.982, 7.632], [3.233, 3.182, 7.84], [9.786, 8.64, 7.542], [1.169, 7.553, 9.183], [7.53, 5.58, 7.864], [8.826, 3.444, 6.649], [0.48, 1.343, 7.688], [0.002, 1.269, 6.128], [3.533, 9.895, 5.279], [2.461, 5.625, 10.686], [3.462, 3.5, 6.241], [7.404, 2.807, 6.178], [4.726, 8.61, 7.242], [8.807, 0.345, 8.689], [3.287, 2.171, 5.334], [6.408, 5.259, 16.351], [3.953, 1.818, 8.39], [0.433, 2.735, 12.634], [2.821, 0.724, 5.882], [2.523, 4.7, 13.33], [9.991, 2.781, 5.721], [6.85, 3.752, 10.979], [9.069, 2.975, 8.191], [5.985, 6.64, 12.632], [6.768, 6.92, 7.442], [9.789, 1.638, 8.748], [0.836, 6.633, 6.701], [0.796, 9.473, 15.339], [7.237, 9.408, 7.196], [4.323, 10.068, 11.099], [10.242, 1.957, 10.253], [7.255, 7.954, 16.342], [3.229, 7.18, 5.628], [1.272, 0.677, 5.367], [10.341, 9.454, 12.119], [8.824, 10.358, 18.188], [6.063, 8.668, 9.451], [0.913, 6.831, 17.824], [9.049, 5.242, 20.109], [9.093, 1.767, 20.013], [10.133, 5.237, 23.672], [2.076, 5.243, 23.711], [7.644, 3.495, 21.903], [2.393, 5.294, 18.36], [0.928, 10.487, 23.292], [8.71, 3.609, 18.229], [10.17, 3.486, 21.715], [2.077, 8.736, 23.712], [3.53, 3.569, 18.104], [4.878, 5.249, 23.653], [10.231, 10.446, 19.623], [3.508, 8.742, 22.177], [10.219, 3.599, 19.591], [2.546, 8.742, 18.175], [3.752, 8.565, 19.957], [4.879, 1.748, 23.655], [1.005, 8.834, 19.472], [10.17, 6.989, 21.715], [4.919, 6.994, 21.695], [1.088, 1.445, 19.28], [3.844, 1.737, 20.14], [8.761, 5.244, 22.199], [3.524, 7.009, 17.635], [8.76, 1.745, 22.199], [0.928, 6.989, 23.294], [7.646, 6.996, 21.904], [6.169, 10.497, 23.287], [4.878, 8.746, 23.651], [10.235, 6.959, 19.575], [0.93, 3.488, 23.294], [2.39, 10.489, 21.894], [4.918, 3.492, 21.699], [10.325, 1.725, 17.009], [1.032, 3.729, 18.0], [3.756, 5.42, 19.952], [6.17, 3.496, 23.286], [6.345, 1.616, 19.626], [8.691, 6.893, 18.251], [7.318, 5.246, 23.716], [1.04, 5.313, 19.872], [2.392, 3.492, 21.897], [10.133, 8.745, 23.671], [7.576, 8.667, 18.329], [6.412, 10.451, 17.492], [2.08, 1.738, 23.711], [3.168, 1.558, 12.467], [6.17, 6.996, 23.284], [6.3, 4.898, 19.712], [6.013, 7.049, 18.303], [5.27, 7.129, 16.246], [7.787, 1.726, 18.173], [9.024, 8.678, 20.082], [3.51, 1.741, 22.18], [7.321, 1.748, 23.721], [7.642, 10.498, 21.905], [5.037, 3.325, 19.493], [7.318, 8.748, 23.717], [3.508, 5.244, 22.179], [5.917, 3.178, 15.648], [2.39, 6.992, 21.892], [8.76, 8.747, 22.198], [4.818, 9.067, 15.928], [4.025, 3.79, 15.226], [9.258, 5.598, 15.658], [4.917, 10.495, 21.698], [10.138, 1.738, 23.668], [10.168, 10.485, 21.712], [7.413, 5.216, 18.164], [5.016, 0.042, 19.562], [1.819, 5.184, 15.953], [2.102, 2.698, 13.396], [1.493, 2.335, 15.069], [0.354, 6.36, 16.093], [5.144, 1.317, 15.647], [8.011, 6.812, 15.104], [6.348, 9.068, 19.801], [6.323, 6.717, 14.194], [5.799, 1.561, 11.861], [3.563, 10.436, 18.156], [8.449, 9.746, 13.415], [9.77, 2.235, 15.187], [6.611, 3.324, 13.709], [0.416, 7.946, 15.196], [6.94, 10.18, 14.74], [9.924, 10.441, 14.886], [6.203, 3.138, 17.718], [4.895, 6.987, 19.772], [2.01, 1.939, 17.481], [1.78, 9.24, 12.274], [7.844, 2.133, 16.07], [1.926, 9.854, 14.19]]}, "structure_after_r2SCAN": {"cell_angstrom": [10.5, 10.5, 29.0], "elements": "Si O O O O O Si O O O O O Si Si O Si O O O Si O O O Si O Si Si Si O O Si Si O Si Si Si O O O Si Si O Si O O Si O O O O O Si O Si O O O O Si O Si O Si O O O O O O O O O O O O O O O Hf Hf O O O O O Hf Hf Hf Hf O O O O O O O Hf O Hf Hf O Hf O Hf Hf O O O O O Hf O O O O O O Hf O O O Hf O O Hf Hf O Hf O O Hf O Hf Hf O Hf O O O O O O Hf Hf O Ga O Ga O Ga O O O O Po Po O O O O O Ga Po Po O O", "tags": "1101111100111111100001001000011101100010000010000010101010100010111001111112221212212121112122112122222122211121121221121211111222122122111222111111111111111111111111", "positions_angstrom": [[9.799, 2.732, 11.575], [2.235, 7.171, 12.635], [5.498, 1.942, 7.848], [5.648, 8.007, 11.932], [8.45, 1.978, 12.178], [3.657, 7.752, 10.075], [2.537, 6.724, 9.49], [1.208, 9.656, 16.724], [8.62, 5.064, 6.748], [3.021, 6.167, 8.054], [8.621, 7.543, 13.708], [9.374, 4.281, 11.248], [4.945, 8.587, 10.612], [6.912, 2.615, 12.149], [4.552, 5.701, 12.076], [5.728, 10.179, 15.734], [7.241, 5.975, 11.742], [2.45, 4.68, 5.845], [6.457, 4.384, 8.077], [3.416, 8.642, 6.309], [3.221, 0.674, 7.488], [8.178, 5.678, 9.351], [1.993, 8.897, 7.105], [6.089, 3.212, 7.026], [3.807, 6.266, 14.766], [8.752, 9.887, 7.37], [2.376, 6.126, 6.539], [6.188, 8.374, 7.86], [5.011, 3.895, 6.022], [3.857, 1.74, 9.963], [2.931, 5.794, 12.136], [4.326, 1.096, 11.379], [9.232, 0.253, 6.07], [7.939, 4.905, 10.766], [3.048, 4.891, 14.799], [0.744, 7.982, 7.632], [3.233, 3.182, 7.84], [9.786, 8.64, 7.542], [1.152, 7.556, 9.178], [7.53, 5.58, 7.864], [8.826, 3.444, 6.649], [0.48, 1.343, 7.688], [0.002, 1.269, 6.128], [3.533, 9.895, 5.279], [2.379, 5.558, 10.606], [3.462, 3.5, 6.241], [7.404, 2.807, 6.178], [4.726, 8.61, 7.242], [8.807, 0.345, 8.689], [3.287, 2.171, 5.334], [6.567, 5.08, 16.102], [3.953, 1.818, 8.39], [0.464, 2.607, 12.637], [2.821, 0.724, 5.882], [2.456, 4.583, 13.193], [9.991, 2.781, 5.721], [6.93, 3.62, 10.851], [9.069, 2.975, 8.191], [5.918, 6.494, 12.518], [6.768, 6.92, 7.442], [9.789, 1.638, 8.748], [0.836, 6.633, 6.701], [0.684, 9.32, 15.248], [7.237, 9.408, 7.196], [4.316, 10.0, 11.057], [10.278, 1.928, 10.238], [7.195, 7.76, 16.156], [3.229, 7.18, 5.628], [1.272, 0.677, 5.367], [10.334, 9.15, 12.063], [8.73, 10.096, 17.963], [6.067, 8.638, 9.448], [0.875, 6.626, 17.627], [8.907, 4.966, 19.839], [8.944, 1.476, 19.776], [10.0, 4.95, 23.435], [1.942, 4.956, 23.474], [7.51, 3.208, 21.666], [2.286, 5.019, 18.132], [0.794, 10.2, 23.055], [8.645, 3.319, 18.003], [10.037, 3.199, 21.478], [1.944, 8.449, 23.474], [3.454, 3.303, 17.844], [4.744, 4.962, 23.416], [10.14, 10.182, 19.405], [3.375, 8.454, 21.94], [10.153, 3.282, 19.355], [2.436, 8.442, 18.006], [3.641, 8.264, 19.726], [4.746, 1.461, 23.418], [0.906, 8.566, 19.311], [10.036, 6.702, 21.478], [4.785, 6.706, 21.457], [0.953, 1.254, 19.173], [3.704, 1.485, 19.865], [8.628, 4.957, 21.962], [3.468, 6.754, 17.421], [8.627, 1.458, 21.962], [0.795, 6.702, 23.056], [7.513, 6.709, 21.666], [6.035, 10.21, 23.05], [4.744, 8.459, 23.414], [10.138, 6.693, 19.359], [0.796, 3.201, 23.057], [2.256, 10.202, 21.656], [4.784, 3.205, 21.461], [10.214, 1.45, 16.911], [0.961, 3.452, 17.77], [3.637, 5.127, 19.708], [6.037, 3.208, 23.049], [6.216, 1.381, 19.394], [8.64, 6.629, 17.988], [7.184, 4.959, 23.479], [0.92, 5.039, 19.636], [2.259, 3.205, 21.659], [10.0, 8.458, 23.434], [7.506, 8.411, 18.122], [6.322, 10.247, 17.29], [1.946, 1.451, 23.474], [3.2, 1.44, 12.46], [6.037, 6.709, 23.046], [6.168, 4.68, 19.596], [5.947, 6.752, 18.094], [5.21, 6.962, 16.066], [7.69, 1.449, 17.983], [8.91, 8.402, 19.834], [3.376, 1.454, 21.942], [7.187, 1.461, 23.484], [7.509, 10.211, 21.668], [4.921, 3.087, 19.299], [7.184, 8.461, 23.48], [3.375, 4.957, 21.942], [5.878, 3.0, 15.487], [2.256, 6.704, 21.655], [8.627, 8.46, 21.96], [4.754, 8.872, 15.712], [3.969, 3.592, 14.984], [9.321, 5.281, 15.392], [4.783, 10.208, 21.461], [10.004, 1.451, 23.43], [10.035, 10.198, 21.475], [7.369, 4.937, 18.102], [4.914, -0.218, 19.342], [1.784, 4.977, 15.794], [2.131, 2.536, 13.428], [1.457, 2.123, 15.054], [0.315, 6.168, 15.882], [5.079, 1.146, 15.475], [7.884, 6.39, 15.069], [6.23, 8.801, 19.554], [6.221, 6.538, 14.072], [5.841, 1.458, 11.761], [3.452, 10.154, 17.946], [8.385, 9.407, 13.334], [9.723, 2.104, 15.159], [6.598, 3.259, 13.569], [0.404, 7.774, 15.045], [6.864, 10.018, 14.543], [9.826, 10.238, 14.752], [6.136, 3.018, 17.546], [4.813, 6.681, 19.554], [1.992, 1.645, 17.391], [1.754, 9.136, 12.255], [7.749, 1.924, 15.867], [1.851, 9.759, 14.151]]}, "run_times": ["melt and quench of 2 cells with the learned potential PET-MAD, 64 runs (166 atoms): 2,006 to 6,921 s each on 4 vCPUs (AMD EPYC, Intel Xeon).", "r²SCAN relaxation, 128 runs (166 atoms): 451 to 1,874 s each on 16 vCPUs (AMD EPYC, Intel Xeon).", "HSE06 single point, 4 runs (166 atoms): 658 to 1,834 s each on 16 vCPUs (AMD EPYC, Intel Xeon)."]}